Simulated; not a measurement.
{"formula": "Ag6MgF8", "space_group": "R-3", "property": "quasiparticle band gap", "method": {"name": "G₀W₀ from r²SCAN with the DFT code's correction for the incomplete basis, without phonons or spin–orbit coupling, but for the values that name the coupling", "program": "The DFT code, with the basis correction from", "known_error": "In our tests on 29 compounds of Ag, G₀W₀ from r²SCAN with the basis correction and the self-energy's diagonal alone missed 16 measured band gaps by 0.2 eV on average (by 7% in the median) and by 0.4 at worst, and was too wide in 4 and too narrow in 12. It lay from 0.27 eV below to 0.70 eV above the 13 measured optical gaps, which excitons can lower, and differed from them by 9% in the median. Spin–orbit coupling was included in those tests."}, "notes": ["For the gap with spin–orbit coupling, each band edge is moved as the coupling moves it in r²SCAN.", "Excitons absorb light below this gap: in our calculations on halides by 0.1 eV in a network with a narrow gap, as in PbI₂, and by 0.5 to 2.3 eV where the gap is wide or the complexes are separate, as in NaCl, LiF and Cs₂TiBr₆.", "Coordinates of k are in the reciprocal axes of the conventional cell."], "values": {"band_gap_eV": 3.18, "gap_type": "indirect", "valence_top_at": "zone-boundary point k = (0.5, 0, 0.5)", "conduction_bottom_at": "Γ", "least_direct_gap_eV": 3.31, "least_direct_gap_at": "Γ", "numerical_error_eV": 0.3, "quasiparticle_weight_at_valence_top": 0.74, "quasiparticle_weight_at_conduction_bottom": 0.81, "gap_between_the_same_states_in_r²SCAN_eV": 1.05, "gap_between_the_same_states_with_bare_exchange_eV": 10.6, "band_gap_with_spin_orbit_eV": 3.1, "valence_top_with_spin_orbit_at": "zone-boundary point k = (0, 0, 1.5)", "least_direct_gap_with_spin_orbit_eV": 3.22}, "structure": {"cell": {"a": 7.069, "c": 14.085}, "sites": [["Ag", "18f", 0.0004, 0.4228, 0.9063], ["Mg", "3a", 0, 0, 0], ["F", "6c", 0, 0, 0.3508], ["F", "18f", 0.0296, 0.7875, 0.9191]], "relaxed_in": "r²SCAN", "starting_structure": "a calculated one from the Alexandria database"}, "ground_state": {"method": "r²SCAN", "program": "dft", "energy_above_hull_meV_per_atom": 24, "band_gap_eV": 1.05, "magnetic_order": "none"}, "notes_on_the_results": {"notes": ["On 64 k-points, with the screening and the empty bands cut off at 100 eV, G₀W₀'s gap is an unconverged 2.44 eV between the final edge states. Extrapolating the mesh, from 32 and 64 points, changes that by 0.00 eV. The DFT code's own correction for the incomplete basis, taken from two further runs on that finer mesh, one without it and one with it and with the program's own choice of bands and screening cutoff, changes it by +0.75 eV. The numerical error is about ±0.30 eV, mostly from the basis. The basis's share of that error isn't measured for this crystal, but is taken as 40% of the correction, and at least 0.25 eV.", "G₀W₀ more than doubles r²SCAN's gap, so it depends more than usual on that start. In our tests on 14 such crystals (with an extrapolated basis), a start from HSE06 gave 0.1 to 1.3 eV more, with a median of 0.45.", "The compact d levels of Ag converge very slowly with the basis in GW, so where they form a band edge, the gap rests on the DFT code's correction for that basis, and may be off by a few tenths of an eV.", "As is usual, this G₀W₀ takes only the self-energy's diagonal, and linearises the quasiparticle equation. The weights Z are from the runs without the basis correction.", "The DFT code gives the quasiparticle levels and their correction for the basis, and our own scripts extrapolate them in k-points and interpolate them onto a denser mesh of k-points."]}, "run_times": {"this_property": ["G₀W₀@r²SCAN quasiparticle energies with their ground state, 2 runs (15 atoms, 551 bands, 100 eV screening cutoff): 15 s (32 k-points) and 31 s (4×4×4 k-mesh) on 16 vCPUs (AMD EPYC).", "r²SCAN single point with band energies (15 atoms, 50 k-points, bands at 10 k-points): 9 s on 4 vCPUs (Intel Xeon).", "G₀W₀@r²SCAN quasiparticle energies without the basis correction, with their ground state (15 atoms, 4×4×4 k-mesh, 551 bands, 100 eV screening cutoff): 6.6 min on 4 vCPUs (Intel Xeon).", "G₀W₀@r²SCAN quasiparticle energies with the basis correction, with their ground state (15 atoms, 4×4×4 k-mesh, 379 bands, 100 eV screening cutoff): 5.5 min on 4 vCPUs (Intel Xeon).", "r²SCAN+SOC single point with band energies (15 atoms, 50 k-points, with a search for the band edges over many further k-points): 10 s on 16 vCPUs (Intel Xeon).", "Together these used 64 vCPU-minutes."]}}